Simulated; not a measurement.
{"formula": "Ti3CSe3", "space_group": "P2_1/m", "property": "band gap", "method": {"name": "HSE06, without phonons or spin–orbit coupling", "program": "dft", "known_error": "In our tests HSE06 closed several narrow gaps, of up to 0.3 eV, and an optical one of 0.75 eV. A zero can also be false where the real crystal has a lower symmetry."}, "notes": ["The calculation keeps the crystal's symmetry, so it could miss a gap that needs orbitals or charges to order, or atoms to pair."], "values": {"band_gap_eV": 0.0}, "structure": {"cell": {"a": 7.152, "b": 3.372, "c": 9.93, "beta": 91.09}, "sites": [["Ti", "2e", 0.0948, 0.25, 0.3961], ["Ti", "2e", 0.114, 0.25, 0.8294], ["Ti", "2e", 0.6925, 0.25, 0.3818], ["C", "2e", 0.1145, 0.25, 0.6174], ["Se", "2e", 0.1369, 0.25, 0.1307], ["Se", "2e", 0.6224, 0.25, 0.6254], ["Se", "2e", 0.6304, 0.25, 0.1335]], "relaxed_in": "r²SCAN", "starting_structure": "a calculated one from the Alexandria database"}, "ground_state": {"method": "r²SCAN", "program": "dft", "energy_above_hull_meV_per_atom": 32, "band_gap_eV": 0.0, "magnetic_order": "none"}, "notes_on_the_results": {"notes": ["The valence and conduction bands overlap, by at least 0.21 eV."]}, "run_times": {"this_property": ["HSE06 single point with band energies (14 atoms, 72 k-points, bands at 11 k-points): 80 s on 16 vCPUs (AMD EPYC).", "HSE06 single point (14 atoms, 72 k-points): 34 s on 16 vCPUs (AMD EPYC).", "Together these used 30 vCPU-minutes."]}}